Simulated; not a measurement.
{"material": "amorphous In₅₀Ga₃₁W₁₉ oxide", "nominal_atomic_percent": {"Ga": 11.13, "In": 17.95, "O": 64.09, "W": 6.82}, "how_its_cells_were_made": "The learned potential PET-MAD-S 1.6 cooled 6 melts of about 102 atoms (starting temperature 2900 to 3600 K) at 64 to 80 K/ps, with its pressure corrected to DFT's, to 45% of their starting temperature, and then to 300 K in a few ps. VASP, in r²SCAN+rVV10 without spin, then relaxed each glass's atoms and volume at 0 K. Springs kept the hot anions from pairing. So fast a quench leaves more disorder than a real glass has, and the composition may really crystallise or unmix.", "cell": "Number 5 of 6. One cell's values scatter about the glass's.", "atoms_in_the_cell": {"Ga": 12, "In": 18, "O": 66, "W": 7}, "structure": {"method": "A learned potential's quench, last relaxed in r²SCAN+rVV10 by our DFT code.", "cubic_cell_side_angstrom": 11.069, "positions_angstrom": {"Ga": [[5.36, 6.22, 2.81], [9.11, 8.24, 10.11], [8.49, 9.66, 7.59], [9.44, 0.64, 10.01], [0.01, 10.11, 3.64], [8.22, 5.47, 3.82], [0.15, 4.32, 0.54], [5.78, 5.86, 5.93], [8.15, 8.84, 4.34], [7.91, 3.09, 5.34], [3.46, 0.53, 10.73], [8.67, 10.08, 1.36]], "In": [[6.16, 0.45, 3.49], [6.82, 6.33, 9.16], [1.7, 8.38, 6.22], [2.47, 9.21, 1.47], [9.58, 2.2, 2.97], [10.03, 7.35, 2.14], [9.2, 6.8, 6.75], [5.05, 8.75, 8.04], [8.16, 4.91, 0.91], [10.34, 1.2, 6.18], [6.72, 0.97, 7.81], [0.77, 0.87, 0.74], [2.3, 3.27, 2.36], [4.68, 8.94, 4.63], [0.28, 4.49, 5.21], [1.04, 2.81, 8.64], [2.42, 0.59, 4.36], [3.28, 5.72, 10.84]], "O": [[5.12, 2.12, 2.57], [1.15, 9.99, 5.07], [9.83, 8.76, 0.67], [7.86, 6.69, 10.86], [9.38, 9.61, 3.13], [3.66, 5.5, 2.87], [9.03, 4.17, 2.79], [2.46, 7.13, 1.14], [7.54, 9.44, 10.84], [3.07, 3.86, 9.0], [6.86, 10.3, 1.89], [8.27, 7.27, 3.31], [5.0, 2.17, 8.05], [2.77, 1.69, 1.03], [6.16, 7.02, 7.29], [0.85, 4.62, 7.24], [5.39, 8.21, 10.06], [7.17, 4.81, 5.23], [0.45, 4.55, 9.72], [9.08, 3.86, 10.33], [9.51, 0.57, 0.91], [3.42, 0.37, 6.3], [5.14, 1.42, 10.72], [2.54, 1.35, 9.22], [8.37, 7.88, 8.41], [5.48, 6.94, 4.5], [8.99, 8.71, 5.96], [1.5, 9.73, 7.85], [2.26, 6.69, 9.11], [8.66, 0.29, 6.84], [0.72, 7.94, 2.98], [2.19, 6.73, 5.0], [6.61, 9.75, 4.63], [7.25, 2.89, 0.89], [7.66, 1.8, 4.03], [4.46, 10.11, 0.73], [3.77, 8.57, 6.46], [4.79, 5.66, 9.39], [9.95, 2.83, 7.9], [10.58, 0.78, 4.12], [1.97, 4.49, 0.75], [1.98, 2.61, 4.25], [5.61, 7.73, 1.71], [4.66, 4.6, 6.7], [6.63, 10.03, 7.78], [6.54, 4.02, 9.15], [1.99, 10.4, 10.93], [9.8, 3.03, 5.19], [8.54, 5.19, 7.97], [7.42, 2.78, 7.04], [0.25, 7.11, 7.09], [4.7, 4.23, 0.62], [1.32, 10.73, 2.48], [9.75, 5.84, 5.02], [4.23, 10.82, 3.78], [1.06, 5.13, 3.32], [9.48, 10.04, 9.21], [11.02, 1.57, 10.01], [0.13, 2.77, 1.64], [3.28, 8.26, 3.24], [3.98, 10.46, 8.85], [1.11, 1.32, 7.14], [10.16, 5.7, 0.98], [10.61, 7.03, 9.61], [6.75, 5.18, 2.47], [7.98, 1.63, 9.37]], "W": [[5.9, 9.04, 0.54], [0.68, 6.08, 8.64], [4.73, 3.93, 8.37], [5.5, 2.67, 0.91], [8.49, 3.46, 8.69], [2.17, 6.64, 3.19], [2.57, 0.08, 7.84]]}}, "density": {"method": "The volume that VASP's r²SCAN+rVV10 gave after the learned potential's quench.", "known_error": "It was 4% from the measured density (root mean square) in 45 oxide glasses and dense films.", "g_per_cm3": 6.42}, "thermal_conductivity": {"method": "Calculated by the harmonic theory of Allen and Feldman, in r²SCAN+rVV10 without spin, by our plane-wave PAW DFT code. That relaxed the cell's atoms again at its volume, to 0.003 eV/Å, and found its force constants by perturbation theory, at 500 eV and Γ. They were interpolated to 4×4×4 wavevectors, with the long-ranged forces of the Born charges. A mode's diffusivity sums its couplings to the others by the heat flux, and we gave that sum's delta function a Gaussian's standard deviation of 0.98 meV, which is four spacings of the lower half of the modes. The modes have Bose–Einstein statistics, and the structure is frozen at every temperature. Anharmonicity, the long free paths of sound waves, any electrons' heat and a film's interfaces are left out.", "known_error": "It usually reads low, and it failed its check on films. For about 55 bulk oxide glasses at room temperature, it gave a median 0.8 of the measured value, and 0.65 to 1.1 for eight in ten. About a quarter of those were measured as diffusivities, which we multiplied by our own heat capacities. For 19 oxide and nitride films the median was 0.8 too, but that range was 0.5 to 1.6, and it predicted the changes between one laboratory's films no better than assuming none. In–Zn and In–Ga–Zn oxides read 0.45 to 0.75, and no oxide of Hf or Zr could be checked. Other temperatures are nearly unchecked, and the cold values can be much lower still, as Si₃N₄'s was at 100 K.", "cautions": ["Some of these results are doubtful; see the notes after them."], "at_300_k_w_per_m_k": 0.681, "along_x_y_and_z_at_300_k_w_per_m_k": [0.639, 0.743, 0.662], "by_temperature_w_per_m_k": {"100 K": 0.403, "150 K": 0.516, "200 K": 0.592, "250 K": 0.644, "300 K": 0.681, "400 K": 0.728, "500 K": 0.754, "600 K": 0.77}, "notes_on_the_results": {"cautions": ["In this cell, some interpolated modes away from Γ are imaginary, and are left out."]}}, "dielectric_response": {"method": "Perturbation theory in r²SCAN+rVV10 by our DFT code, on a shifted 2×2×2 mesh, with the ions' part from the harmonic modes at Γ. One soft mode can dominate that part in a cell.", "known_error": "These weren't themselves checked against measurements. In 356 oxide cells both constants were a median 2% above those of a method in VASP, whose static constant erred by about 25% against measured oxides. That one was 1.6 to 1.8 times too high for five of nine films with much La or Zr, and only 0.4 to 0.6 of the four highest measured constants, those of Nb₂O₅, SrTa₂O₆, LaLuO₃ and a bismuth borate.", "electronic_dielectric_constant": 4.1, "static_dielectric_constant": 19.2, "mean_born_charges_e": {"Ga": 3.12, "In": 3.39, "O": -2.07, "W": 5.46}}, "run_times": ["r²SCAN+rVV10 relaxation, perturbation theory with a field and Allen–Feldman sums in our DFT code (103 atoms): 608 s on 16 vCPUs (AMD EPYC)."]}